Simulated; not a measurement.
{"formula": "MnCr2Se3S", "space_group": "Cm", "property": "magnetic ordering temperature, exchange couplings and magnons", "method": {"name": "r²SCAN fit to collinear orders' energies, with a classical Monte Carlo", "program": "The DFT code and UppASD 6.0.2", "known_error": "On insulators in our tests, it came within a quarter of the measured ordering temperature for 8 of 17, and was mostly too high."}, "notes": ["These values belong to the calculated collinear order, which may well not be the real one, and another order would have others.", "The couplings are from the energies of collinear orders, with the relaxed crystal held. 24 runs were made, in cells of up to 14 atoms. The k-meshes have 72 to 135 points.", "The model leaves out anisotropy, which can hold a collinear order against a small gain.", "The Curie–Weiss temperature is much rougher than an ordering temperature, and can have the wrong sign where couplings compete.", "A coupling's neighbours are the number of such pairs that an atom of its first site has, on average.", "For Cr, Mn, Fe and Ni, r²SCAN's couplings are about 1.2 to 2.2 times too strong (judging by Alaei et al., arXiv:2504.15764). Classical spins order too low, which partly hides that in the temperature.", "An element's sites are numbered as they come in the structure.", "The remaining notes are on the crystal's structure and ground state.", "r²SCAN can choose the wrong magnetic order, or give one to a crystal that really has none."], "caution": "Some of these results are doubtful; see the notes after them.", "values": {"neel_temperature_K": null, "mean_field_temperature_K": null, "curie_weiss_temperature_K": -94, "model_keeps_the_order": false, "magnon_bandwidth_meV": null, "mean_spins_with_what_they_induce_μB": {"Mn": 5.0, "Cr1": 3.0, "Cr2": 3.0}, "chief_couplings": [{"pair": "Mn–Cr1", "distance_Å": 3.01, "neighbours": 1, "spins": "opposed", "J_meV": -27.4}, {"pair": "Mn–Cr1", "distance_Å": 4.7, "neighbours": 2, "spins": "parallel", "J_meV": 2.4}, {"pair": "Mn–Cr1", "distance_Å": 4.73, "neighbours": 2, "spins": "opposed", "J_meV": 2.2}, {"pair": "Mn–Cr2", "distance_Å": 3.2, "neighbours": 1, "spins": "parallel", "J_meV": -6.6}, {"pair": "Mn–Cr2", "distance_Å": 4.42, "neighbours": 2, "spins": "opposed", "J_meV": -3.0}, {"pair": "Mn–Cr2", "distance_Å": 4.85, "neighbours": 2, "spins": "parallel", "J_meV": 6.3}, {"pair": "Cr1–Cr2", "distance_Å": 3.48, "neighbours": 2, "spins": "parallel", "J_meV": 7.1}, {"pair": "Cr1–Cr2", "distance_Å": 3.82, "neighbours": 2, "spins": "parallel", "J_meV": 8.1}, {"pair": "Cr1–Cr2", "distance_Å": 5.87, "neighbours": 1, "spins": "opposed", "J_meV": -2.8}, {"pair": "Cr1–Cr2", "distance_Å": 6.2, "neighbours": 1, "spins": "opposed", "J_meV": -4.6}, {"pair": "Mn–Mn", "distance_Å": 3.65, "neighbours": 2, "spins": "parallel", "J_meV": -11.7}, {"pair": "Mn–Mn", "distance_Å": 6.31, "neighbours": 2, "spins": "parallel", "J_meV": -9.0}, {"pair": "Cr2–Cr2", "distance_Å": 3.65, "neighbours": 2, "spins": "parallel", "J_meV": 6.6}]}, "structure": {"cell": {"a": 13.469, "b": 3.651, "c": 6.307, "beta": 116.4}, "sites": [["Mn", "2a", 0, 0, 0], ["Cr", "2a", 0.2494, 0, 0.2541], ["Cr", "2a", 0.735, 0, 0.7711], ["Se", "2a", 0.3581, 0, 0.7086], ["Se", "2a", 0.6286, 0, 0.3158], ["Se", "2a", 0.865, 0, 0.2079], ["S", "2a", 0.1357, 0, 0.8337]], "relaxed_in": "r²SCAN", "starting_structure": "a calculated one from the Materials Project"}, "ground_state": {"method": "r²SCAN", "program": "dft", "energy_above_hull_meV_per_atom": 30, "magnetic_order": "antiferromagnetic"}, "notes_on_the_results": {"notes": ["They are fitted to E = −Σ J e·e over pairs of unit vectors, so a positive J favours parallel spins. There are 16 couplings, out to 6.3 Å, which take in those of longer bonds. Of the couplings, 3 are too small to tell from none, and taken as none. The fit has no separate term for one bond within that reach. The fit misses the energies by 1.7 meV per spin, where those energies span 44 meV per spin. So large a misfit could hide weak couplings that matter, so the results are rough.", "All of one atom's couplings add up to: Mn −1.48, Cr1 +65.6, Cr2 +63.0 meV. In such a sum each counts as positive where it favours this order. In the model, parallel spins lie 24 meV per spin above this order, with the structure held.", "Cooled in UppASD, the model ends in a spiral or canted state, 7.1 meV per spin below this order. That gain is 25.1% of the cooled state's energy. In that state the Mn–Mn pairs at 3.65 Å that are parallel in this order have a mean cosine of −0.78, and the Mn–Mn pairs at 6.31 Å that are parallel in this order have a mean cosine of −0.78.", "In a classical Monte Carlo (UppASD) the cooled state orders at 119 K, against 240 K in mean field. Since that state isn't the collinear order that was calculated, neither of its temperatures is given as a value.", "With the same couplings, quantum spins that all had one S would have mean-field and Curie–Weiss temperatures (S + 1)/S times as large as these classical ones. But the model's moments differ in size, and if the real spins do too, no such factor holds.", "The remaining notes are on the crystal's structure and ground state.", "Without a U, the gap in r²SCAN of a compound with moments on an open d shell can be several times too narrow."]}, "run_times": {"this_property": ["r²SCAN single point, 20 runs (14 atoms, spin-polarised): from 11 s to 25 s (both of those: 72 k-points) on 16 vCPUs (AMD EPYC), summing to 5.3 min.", "r²SCAN single point, 4 runs (7 atoms, 135 k-points, spin-polarised): 22 to 24 s each on 4 vCPUs (AMD EPYC), summing to 92 s.", "UppASD, classical Heisenberg Monte Carlo temperature scan with the model's ground state (6 spins and 38 couplings per cell, supercells of some thousands of spins): 34 s on 16 vCPUs (AMD EPYC).", "Together these used 1.7 vCPU-hours."]}}